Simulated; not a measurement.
{"formula": "Ba2BiCu4O8", "space_group": "Cmmm", "property": "magnetic ground state among collinear orders", "method": {"name": "r²SCAN", "program": "dft", "known_error": "On oxides and halides that come out as metals without a U in our tests, it told rightly whether a magnet has a net moment or is an antiferromagnet in 25 of 44, and gave moments to 32 of 38 that have no magnetic order. Its competing phases and elements may have used any of our builds. Put on one zero, their energies agreed within 0.13 meV per atom in nine of ten, but about one magnetic run in fifty ended in another state."}, "notes": ["The moments are spins alone, and a site's is that within a sphere whose radius is about 0.4 of its atom's shortest bond.", "A label such as Cu2 counts that element's sites, in the structure's order.", "The values with spin–orbit coupling rest on a further run, with no atom moved and the spins started along c. All the others leave it out.", "r²SCAN binds monovalent Cu in oxides too weakly against divalent Cu and the metal, by about 0.1 eV for each Cu atom in our test against measurement. So it makes Cu₂O unstable against CuO and Cu, though the real one is stable.", "Without a U, r²SCAN can turn an insulating oxide or halide with moments into a metal.", "r²SCAN can give a metal moments that are too large, or that the real one lacks, and can choose the wrong order."], "caution": "Some of these results are doubtful; see the notes after them.", "structure": {"cell": {"a": 3.878, "b": 27.329, "c": 3.907}, "sites": [["Ba", "4i", 0, 0.1364, 0], ["Bi", "2a", 0, 0, 0], ["Cu", "4j", 0, 0.2866, 0.5], ["Cu", "4j", 0, 0.4356, 0.5], ["O", "4i", 0, 0.4428, 0], ["O", "4j", 0, 0.0564, 0.5], ["O", "4j", 0, 0.2183, 0.5], ["O", "4j", 0, 0.353, 0.5]], "relaxed_in": "r²SCAN", "starting_structure": "a calculated one, made by putting other elements into a structure from the Materials Project or the Crystallography Open Database and relaxing it with the learned potential PET-OMat"}, "values": {"magnetic_order": "antiferromagnetic", "kind_of_order_is_decided_in_this_method": true, "net_moment_μB_per_formula_unit": 0.0, "site_moments_μB": {"Cu2": [0.51, -0.51]}, "with_spin_orbit": {"sizes_of_spin_moments_μB": {"Cu": {"from": 0.02, "to": 0.5}}}, "without_it_on_the_same_k_points": {"sizes_of_spin_moments_μB": {"Cu": {"from": 0.02, "to": 0.5}}}, "list_of_orders": [{"order": "the ground state's order (spins opposed in all of the Cu2–Cu2 pairs at 3.89 Å)", "energy_meV_per_magnetic_atom": -37}, {"order": "parallel spins (0.1 μB on Cu)", "energy_meV_per_magnetic_atom": 0}]}, "ground_state": {"method": "r²SCAN", "program": "dft", "energy_above_hull_meV_per_atom": 31}, "notes_on_the_results": {"notes": ["By their coarse meshes of k-points, the list's energies can be several meV off.", "Spins are parallel out to 3.52 Å, and opposed in all of the Cu2–Cu2 pairs at 3.88 Å and in all at 3.91 Å. The spins form alternating (111) layers, 2.7 Å apart. The pairs that O bridges at over 140° are Cu–O–Cu at 3.88 Å (167°) and 3.91 Å (169°), all opposed.", "This is the lowest state found from eight collinear starts. The list's distances and energies, per magnetic atom, are from rougher runs with fewer k-points, on the structure relaxed from parallel spins. With the two compared states relaxed and with the full k-points, this state lies 42 meV per magnetic atom below parallel spins. The atoms that count as magnetic here are half of the Cu."]}}